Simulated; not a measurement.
{"formula": "EuMoF6", "space_group": "R-3", "property": "magnetic ground state among collinear orders", "method": {"name": "r²SCAN+U (U = 2.7 eV on Mo)", "program": "dft", "known_error": "On oxides and halides with a U in our tests, it told rightly whether a magnet has a net moment or is an antiferromagnet in 158 of 184, missed measured ordered moments by 0.3 μB on average, and gave an order to 10 of 11 that really have none. Its competing phases and elements may have used any of our builds. Put on one zero, their energies agreed within 0.13 meV per atom in nine of ten, but about one magnetic run in fifty ended in another state."}, "notes": ["The moments are spins alone, and a site's is that within a sphere whose radius is about 0.4 of its atom's shortest bond. That holds only a third to three quarters of a 4d or 5d ion's spin.", "The polarisation is averaged over about 0.1 eV.", "r²SCAN can make the volume of a compound of divalent Eu 5% too small. It also binds trivalent Eu too weakly, by about 0.6 eV for each Eu atom beyond its usual error, in our test against measurement."], "caution": "Some of these results are doubtful; see the notes after them.", "values": {"magnetic_order": "ferromagnetic", "kind_of_order_is_decided_in_this_method": false, "net_moment_μB_per_formula_unit": 9.0, "magnetisation_T": 0.77, "site_moments_μB": {"Eu": 6.1, "Mo": 1.61}, "spin_polarisation_at_fermi_level_percent": 100, "whole_band_gap_of_the_insulating_spin_eV": 7.82, "list_of_orders": [{"order": "parallel spins", "energy_meV_per_magnetic_atom": 0}, {"order": "spins opposed in all of the Mo–Mo pairs at 5.46 Å, none at 5.54 Å, all at 5.92 Å and all of the Eu–Mo pairs at 4.06 Å", "energy_meV_per_magnetic_atom": 2.7}, {"order": "spins opposed in all of the Mo–Mo pairs at 5.46 Å, all at 5.54 Å, none at 5.92 Å and none of the Eu–Mo pairs at 4.06 Å", "energy_meV_per_magnetic_atom": 6.0}, {"order": "Eu opposed to Mo (spins opposed in none of the Mo–Mo pairs at 5.46 Å, none at 5.54 Å, none at 5.92 Å and all of the Eu–Mo pairs at 4.06 Å)", "energy_meV_per_magnetic_atom": 44}]}, "structure": {"cell": {"a": 5.541, "c": 15.305}, "sites": [["Eu", "3a", 0, 0, 0], ["Mo", "3b", 0, 0, 0.5], ["F", "18f", 0.0213, 0.3884, 0.2452]], "relaxed_in": "r²SCAN+U (U = 2.7 eV on Mo)", "starting_structure": "a guess, made by putting other elements into another crystal's structure, and relaxing or resizing it with learned potentials"}, "ground_state": {"method": "r²SCAN+U", "program": "dft", "energy_above_hull_meV_per_atom": 46}, "notes_on_the_results": {"notes": ["By their coarse meshes of k-points, the list's energies can be several meV off.", "Its Eu has a moment of about 6 μB, which marks it as trivalent, or nearly so. The real trivalent ion has no moment in its ground state, since its orbital moment, which is left out here, cancels its spin. r²SCAN+U also puts its one empty majority-spin 4f level at or just above the Fermi level, which closes any real gap or makes it far too narrow.", "The magnetic order is undecided, since the lowest states are too close to rank with confidence. One of them has opposed spins and no net moment, and the values are for another.", "This is the lowest state found from 12 collinear starts. The list's distances and energies, per Eu or Mo atom, are from rougher runs with fewer k-points, on the structure relaxed from parallel spins. With the two compared states relaxed and with the full k-points, the best other state lies 2.2 meV per Eu or Mo atom higher. The list leaves out further states, from +8.4 up.", "In its magnetic order, a distortion strains the crystal by up to 2.5% and shifts atoms by up to 0.06 Å, which is averaged out in the structure that is given.", "The electrons with a U may settle in several states, and this is the lowest that a search found in this cell.", "It is a half-metal, with its gap in the minority spin. r²SCAN puts europium's filled 4f states too high, which often closes a gap, and then makes its magnetic order and spin polarisation unreliable. In that functional the crystal's electrons nearly fill whole bands, so the real one may well be a semiconductor."]}}